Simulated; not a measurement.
{"formula": "Tl2TbErSe4", "space_group": "P2/m", "property": "effective masses", "method": {"name": "r²SCAN+rVV10 without spin–orbit coupling or phonons, as the bare bands' conductivity masses, averaged over each edge's carriers at 300 K", "program": "Our DFT code and BoltzTraP2 26.3.1", "known_error": "We have no test with 4f electrons in the core, and in our tests against HSE06 with spin–orbit coupling, r²SCAN's mean masses were 8% off for the electrons of 12 semiconductors and 13% off for the holes of nine, which were mostly too light."}, "notes": ["A carrier's mass is the harmonic mean over directions.", "The distance to the next band is the least at one k-point, among the states within 0.1 eV of the edge.", "Spin–orbit coupling on its heavy atoms can change the masses markedly.", "Real 4f levels, which are left out, can lie within the gap, and then take the place of a band edge.", "Coordinates of k are in the reciprocal axes of the conventional cell.", "The remaining notes are on the crystal's structure and ground state.", "Tb and Er are calculated as trivalent, with their 4f electrons held in the core, so those moments and levels are left out. Their PAW files are pslibrary's, regenerated with an added f projector that was set by agreement with VASP.", "The gap in r²SCAN+rVV10 is typically 20 to 30% too narrow, by our tests.", "With spin–orbit coupling a gap in r²SCAN+rVV10 is usually too narrow, so it needn't be nearer the real one than the gap without.", "The ground state's values with spin–orbit coupling are our DFT code's without it, plus the changes that VASP finds in r²SCAN, since our DFT code can't add it with our PAW files that hold 4f electrons in the core."], "caution": "The crystal's structure or ground state is in some doubt; see the notes after the results.", "structure": {"cell": {"a": 7.135, "b": 4.119, "c": 8.055, "beta": 107.17}, "sites": [["Tl", "1a", 0, 0, 0], ["Tl", "1e", 0.5, 0.5, 0], ["Tb", "1f", 0, 0.5, 0.5], ["Er", "1g", 0.5, 0, 0.5], ["Se", "2m", 0.2384, 0, 0.7061], ["Se", "2n", 0.2682, 0.5, 0.2954]], "relaxed_in": "r²SCAN+rVV10", "starting_structure": "a calculated one from the Alexandria database"}, "values": {"electron_mass_mₑ": 0.89, "electron_masses_by_direction_mₑ": {"at 4° from the normal to the ab plane": 2.0, "across that direction": 0.7}, "electron_density_of_states_mass_mₑ": 2.6, "effective_density_of_conduction_states_at_300_K_per_cm3": 1e+20, "conduction_bottom_at": "near k = (0.5, 0.46, −0.5)", "distance_to_the_next_conduction_band_eV": 0.0, "hole_mass_mₑ": 0.28, "hole_masses_by_direction_mₑ": {"normal to the ab plane": 0.16, "along b": 0.45, "along a": 0.45}, "hole_density_of_states_mass_mₑ": 0.31, "effective_density_of_valence_states_at_300_K_per_cm3": 4.3e+18, "valence_top_at": "zone-boundary point k = (0, 0, 0.5)", "distance_to_the_next_valence_band_eV": 1.0}, "ground_state": {"method": "r²SCAN+rVV10", "program": "our DFT code", "energy_above_hull_meV_per_atom": 1, "magnetic_order_without_4f_moments": "none"}, "notes_on_the_results": {"notes": ["The remaining notes are on the crystal's structure and ground state.", "The ground state's band edges weren't searched for again with spin–orbit coupling, so its gap with that may be too wide."]}, "run_times": {"this_property": ["Our DFT code, r²SCAN+rVV10 single point with band energies, 5 runs (8 atoms, 48 k-points): from 6 s (bands at 72 k-points) to 19 s (bands at 279 k-points) on 16 vCPUs, summing to 61 s.", "Our DFT code, r²SCAN+rVV10 single point with band energies, 2 runs (8 atoms, 48 k-points): 12 s (bands at 1 k-point) and 25 s (bands at 52 k-points) on 4 vCPUs (Intel Xeon).", "BoltzTraP2, band interpolation and Boltzmann transport (8 atoms, 5 bands, 629 irreducible k-points): 30 s on 4 vCPUs (AMD EPYC).", "Together these used 21 vCPU-minutes."]}}